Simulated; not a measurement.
{"formula": "LiTa3O8", "space_group": "Pmma", "property": "electric field gradients and quadrupole couplings", "method": {"name": "r²SCAN", "program": "dft", "known_error": "In our tests on 74 crystals, 83 quadrupole couplings of various elements lay typically 10% from the measured ones, and within 25% four times in five, though small ones can be far off."}, "notes": ["The gradients are for atoms at rest. Vzz is the tensor's principal value of largest size. A coupling is the size of eQVzz/h, for the isotope's tabulated quadrupole moment Q (Stone, IAEA, INDC(NDS)-0833, 2021). A site's number counts its element's sites in the structure's order.", "Spin–orbit coupling is left out, which can move the gradients at and beside Ta. In our tests it moved some heavy elements' by next to nothing, and Bi's in Bi₂Se₃ by over half.", "The remaining notes are on the crystal's structure and ground state.", "The gap in r²SCAN is typically 20 to 30% too narrow, by our tests."], "caution": "Some of these results are doubtful; see the notes after them.", "structure": {"cell": {"a": 16.938, "b": 3.885, "c": 8.965}, "sites": [["Li", "4i", 0.1359, 0, 0.154], ["Ta", "2f", 0.25, 0.5, 0.0427], ["Ta", "2f", 0.25, 0.5, 0.6792], ["Ta", "4j", 0.0588, 0.5, 0.813], ["Ta", "4j", 0.1308, 0.5, 0.3972], ["O", "2b", 0, 0.5, 0], ["O", "2e", 0.25, 0, 0.0612], ["O", "2e", 0.25, 0, 0.6817], ["O", "2f", 0.25, 0.5, 0.4486], ["O", "4i", 0.0649, 0, 0.8272], ["O", "4i", 0.1343, 0, 0.3731], ["O", "4j", 0.0227, 0.5, 0.3328], ["O", "4j", 0.1304, 0.5, 0.6128], ["O", "4j", 0.1605, 0.5, 0.1758], ["O", "4j", 0.1768, 0.5, 0.8676]], "relaxed_in": "r²SCAN", "starting_structure": "a calculated one from the Materials Project"}, "values": {"sites": {"Li": {"Vzz_1e21_V_per_m2": 0.16, "asymmetry": 0.92, "Vzz_axis": "at 71° to its shortest bond (to O)", "isotope": "7Li", "quadrupole_coupling_size_MHz": 0.155, "highest_NQR_line_MHz": 0.088}, "Ta1": {"Vzz_1e21_V_per_m2": 5.84, "asymmetry": 0.61, "isotope": "181Ta", "quadrupole_coupling_size_MHz": 447, "highest_NQR_line_MHz": 92.1}, "Ta2": {"Vzz_1e21_V_per_m2": -36.2, "asymmetry": 0.14, "isotope": "181Ta", "quadrupole_coupling_size_MHz": 2774, "highest_NQR_line_MHz": 593}, "Ta3": {"Vzz_1e21_V_per_m2": -29.9, "asymmetry": 0.48, "isotope": "181Ta", "quadrupole_coupling_size_MHz": 2292, "highest_NQR_line_MHz": 479}, "Ta4": {"Vzz_1e21_V_per_m2": 27.1, "asymmetry": 0.04, "isotope": "181Ta", "quadrupole_coupling_size_MHz": 2077, "highest_NQR_line_MHz": 445}, "O1": {"Vzz_1e21_V_per_m2": -5.16, "asymmetry": 0.21, "isotope": "17O", "quadrupole_coupling_size_MHz": 3.19, "highest_NQR_line_MHz": 0.95}, "O2": {"Vzz_1e21_V_per_m2": -1.72, "asymmetry": 0.69, "isotope": "17O", "quadrupole_coupling_size_MHz": 1.06, "highest_NQR_line_MHz": 0.295}, "O3": {"Vzz_1e21_V_per_m2": 0.72, "asymmetry": 0.74, "isotope": "17O", "quadrupole_coupling_size_MHz": 0.449, "highest_NQR_line_MHz": 0.124}, "O4": {"Vzz_1e21_V_per_m2": -4.08, "asymmetry": 0.3, "isotope": "17O", "quadrupole_coupling_size_MHz": 2.52, "highest_NQR_line_MHz": 0.744}, "O5": {"Vzz_1e21_V_per_m2": 1.32, "asymmetry": 0.29, "isotope": "17O", "quadrupole_coupling_size_MHz": 0.818, "highest_NQR_line_MHz": 0.241}, "O6": {"Vzz_1e21_V_per_m2": 2.43, "asymmetry": 0.42, "isotope": "17O", "quadrupole_coupling_size_MHz": 1.5, "highest_NQR_line_MHz": 0.437}, "O7": {"Vzz_1e21_V_per_m2": 2.79, "asymmetry": 0.81, "isotope": "17O", "quadrupole_coupling_size_MHz": 1.73, "highest_NQR_line_MHz": 0.471}, "O8": {"Vzz_1e21_V_per_m2": -2.77, "asymmetry": 0.95, "isotope": "17O", "quadrupole_coupling_size_MHz": 1.71, "highest_NQR_line_MHz": 0.457}, "O9": {"Vzz_1e21_V_per_m2": 3.28, "asymmetry": 0.31, "isotope": "17O", "quadrupole_coupling_size_MHz": 2.03, "highest_NQR_line_MHz": 0.598}, "O10": {"Vzz_1e21_V_per_m2": -3.8, "asymmetry": 0.51, "isotope": "17O", "quadrupole_coupling_size_MHz": 2.35, "highest_NQR_line_MHz": 0.673}}}, "ground_state": {"method": "r²SCAN", "program": "dft", "energy_above_hull_meV_per_atom": 33, "magnetic_order": "none"}, "notes_on_the_results": {"notes": ["Where the asymmetry is near 1, Vzz's sign and axis say little.", "The remaining notes are on the crystal's structure and ground state.", "The crystal's relaxation moved far from the starting structure.", "The crystal lies 33 meV per atom above another structure of this formula, one from the Materials Project in space group C2/c."]}, "run_times": {"this_property": ["r²SCAN single point with electric field gradients (48 atoms, 80 k-points): 17 s on 16 vCPUs (AMD EPYC)."]}}